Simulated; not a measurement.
{"formula": "Ca2AuGa3", "space_group": "Fmmm", "property": "plasma frequency and Fermi velocity", "method": {"name": "r²SCAN", "program": "The DFT code and BoltzTraP2 26.3.1", "known_error": "In our tests on 28 metals, its plasma frequencies missed the measured ones by 13% in the median and were mostly too high, most of all in the magnets Fe and FeSn, at 1.7 and 2.6 times the measured."}, "notes": ["BoltzTraP2 interpolated the bands from 6906 irreducible k-points. The sums over the Fermi surface are at 300 K, without spin–orbit coupling. The plasma frequency is Drude's, unscreened. All electrons are taken to have one mean free path λ, which isn't calculated. Correlations that make electrons heavier are left out."], "caution": "The crystal's structure or ground state is in some doubt; see the notes after the results.", "values": {"plasma_frequency_eV": 4.84, "rms_fermi_velocity_1e5_m_per_s": 6.95, "resistivity_times_mean_free_path_1e-16_ohm_m2": 15.8, "lowest_plasma_frequency_eV": 4.16, "highest_plasma_frequency_eV": 5.94, "resistivity_times_mean_free_path_along_best_axis_1e-16_ohm_m2": 10.2, "resistivity_times_mean_free_path_along_worst_axis_1e-16_ohm_m2": 22.2}, "structure": {"cell": {"a": 7.449, "b": 8.957, "c": 15.54}, "sites": [["Ca", "8f", 0.25, 0.25, 0.25], ["Ca", "8g", 0.2424, 0, 0], ["Au", "8i", 0, 0, 0.1676], ["Ga", "8i", 0, 0, 0.3349], ["Ga", "16m", 0, 0.2479, 0.4172]], "relaxed_in": "r²SCAN", "starting_structure": "a calculated one from the Alexandria database"}, "ground_state": {"method": "r²SCAN", "program": "dft", "energy_above_hull_meV_per_atom": 26, "magnetic_order": "none"}, "notes_on_the_results": {"notes": ["The plasma frequency is 5.94 eV along a, 4.18 along b and 4.16 along c, with a root mean square of 4.84. On their own k-mesh, these sums have 0.40 states per eV and atom at the Fermi level.", "The resistivity times λ is 10.2 × 10⁻¹⁶ Ω m² along a, 21.4 along b and 22.2 along c, with a harmonic mean of 15.8.", "The remaining notes are on the crystal's structure and ground state.", "Another structure of this formula, one built by analogy with a form of Ca₂ZnGa₃, in space group Cm, lies 20 meV per atom below the crystal."]}, "run_times": {"this_property": ["r²SCAN single point with band energies, 16 runs (12 atoms, 189 k-points): from 10 s (bands at 60 k-points) to 70 s (bands at 1,381 k-points) on 16 vCPUs (AMD EPYC), summing to 11 min.", "BoltzTraP2, band interpolation and Boltzmann transport, 5 runs (12 atoms): from 7 s (5 bands, 60 irreducible k-points) to 62 s (6 bands, 2,552 irreducible k-points) on 4 vCPUs (AMD EPYC), summing to 1.7 min.", "BoltzTraP2, band interpolation and Boltzmann transport (12 atoms, 6 bands, 6,906 irreducible k-points): 2.8 min on 32 vCPUs (AMD EPYC).", "Together these used 4.5 vCPU-hours."]}}